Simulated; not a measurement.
{"formula": "SiC", "crystal": "4H-SiC", "space_group": "P6_3mc", "property": "how much a point defect lowers the lattice thermal conductivity", "of": {"defect": "Fe on C's site", "site": "2a (0, 0, 0.1874)", "charge": 0, "unpaired_electrons": 0, "guest's_distance_from_that_site_in_r²SCAN_Å": 1.1, "masses_amu": {"Fe": 55.8, "C": 12.0}, "1e20_per_cm3_as_percent_of_the_atoms": 0.1}, "series": ["Defects on C's site in 4H-SiC, at a charge of 0, as scatterers of heat", "Fe on C's site in 4H-SiC, at each charge, as a scatterer of heat", "Fe on C's site in different crystals, at a charge of 0, as a scatterer of heat"], "method": {"programs": "VASP 6.6.1 for the forces, phono3py 4.13 for three-phonon scattering and the Boltzmann equation, FourPhonon 1.3 for four-phonon scattering, and our own scripts for the sum over the three lowest branches, isotope scattering (by Tamura's formula), relaxations, force constants and T-matrix", "steps": ["The defect's spin and starting structure were taken from a separate search of ours in VASP, among several structures. By that search's energies in r²SCAN, set against HSE06's band edges, this is its stable charge for Fermi levels from 1.73 to 3.06 eV above the valence-band top, in a gap of 3.14 eV.", "It was relaxed in r²SCAN in supercells of 72 and 256 sites, and from r²SCAN's structure in HSE06 and in PBEsol in 72, each at that method's own lattice constants. Since one k-point can distort a defect in the small supercell, r²SCAN relaxed it there with 3 symmetric ones, and the force that one alone then leaves was taken out of the other two methods' relaxations. Its distances and stretching constants are given for the large supercell in r²SCAN, and for the small one in the other two.", "In each of those, force constants were calculated for the guest and its first neighbours, and for any far-moved or spin-bearing atoms and their neighbours, by moves of ±0.02 Å, with symmetry used for equivalent atoms. In r²SCAN's small supercell that was done for the nearest 21 atoms, out to about the second neighbours, and every method takes the outer ones' part from there. HSE06 and PBEsol take the change from the small supercell to the large one from r²SCAN. Further out, to about 8 Å, the change in the force constants comes from the defect's strain and the pure crystal's third-order constants.", "Each phonon's rate of scattering is the T-matrix's, which holds to all orders for one defect in an endless crystal (after Mingo and others, 2010). It's averaged over the defect's orientations, multiplied by the concentration, and added to the phonon's other rates. A rate that is given for a frequency is a weighted mean over the phonons within about 12% of it, each scaled to it as the fourth power (or within about 20% and as the square, for the pure crystal's). So near a sharp resonance it can be far from the rate at that very frequency. Mass and bonds interfere, so their separate parts don't add up to the whole. A resonance here is a frequency at which one scattering channel's phase shift rises through an odd multiple of π/2, where that channel scatters as strongly as it can. It may be sharp or very broad, and is counted only if the shift goes on by at least 0.1π before it falls back. The shifts are found with the crystal's spectrum smoothed over about 0.2% of its highest frequency, so a resonance that needs a sharper feature of that spectrum, such as a flat band's edge, isn't counted. In 200 tests on coarser grids of frequencies and wavevectors, 96% gave the same result within 3%. In the others the lowest resonance moved by up to 60%, or was found on only one grid.", "The pure crystal was relaxed in each method, at 0 K and with no thermal expansion. HSE06's was relaxed in r²SCAN with the hybrid's change in the forces and stress added, as found in a supercell of 72 atoms.", "Its harmonic force constants come from moving each atom by ±0.02 Å, in r²SCAN in a supercell of 256 atoms. HSE06's and PBEsol's are those, plus the method's own difference from r²SCAN in 72 atoms. Each supercell has one k-point, away from Γ, and a cutoff of 420 eV. The dipoles' long-range part has VASP's Born charges in PBEsol, and the electronic permittivity in r²SCAN from our DFT code. It's multiplied by 1.02 in HSE06 and 0.92 in PBEsol, as fitted to their distant force constants.", "Its third- and fourth-order constants were fitted to the forces in small, randomly shaken supercells, in r²SCAN and in PBEsol. HSE06 has no fit of its own. It takes r²SCAN's, with the third order multiplied by 1.03, the ratio of the two methods' cubic forces in one shaken supercell.", "The conductivity is the lattice's alone, with three-phonon, four-phonon and natural isotope scattering, and is a mean over directions unless one is named. Relaxation times were summed over a mesh of 3,703 wavevectors, except in the three lowest branches, which our own script summed over 6,000 distinct ones that crowd towards Γ. There the three- and four-phonon rates are interpolated, with the three-phonon ones near Γ calculated on meshes two and four times as fine. For longer waves than were calculated, both are taken to fall as the square of the frequency. What the full solution of the Boltzmann equation adds to the relaxation times' result was taken from a mesh of 1,125 wavevectors, and the tunnelling between branches was added."], "known_error": "This method missed our pass mark against measurements at 300 K. For 11 impurities that give few free carriers, r²SCAN's added thermal resistivity is typically off by a factor of 1.6, either way, where the mark was 1.5. The worst three are off by 2.5 to 3, and the conductivity itself typically by 22%. Of 21 pairs of their samples that differ clearly, 15 are in the right order. A twelfth impurity gave no result. The change in the force constants is cut off beyond the nearest atoms, in every method alike. Against r²SCAN's own forces for a frozen sound wave, on ten dopants, that put the bonds' part of the scattering off by about 10% in the middle of the acoustic band, and by a typical factor of 1.5 (2.7 at worst) at the lowest frequencies tested, either way. Against published calculations of 12 defects, r²SCAN's added resistivity is within 40% for nine. For three shallow dopants it's about two to four times smaller than theirs, which we haven't explained."}, "results": {"r²SCAN": {"mean_conductivity_at_300_K_W_per_m_K": {"pure": 412, "1e17 per cm³": 409, "1e18 per cm³": 387, "1e19 per cm³": 290, "1e20 per cm³": 141, "1e21 per cm³": 50.8}, "defects_per_cm3_that_lower_it_by": {"a tenth": 1.9e+18, "half": 3.5e+19}, "with_1e20_defects_per_cm3": {"fall_at_300_K_percent": 66, "added_thermal_resistivity_at_300_K_m_K_per_kW": 4.7, "conductivity_at_300_K_with_part_of_the_scattering_W_per_m_K": {"the change of mass alone": 223, "the change of the bonds alone": 177}, "other_conductivities_W_per_m_K": {"across c, at 300 K": {"pure": 438, "with_defects": 142}, "along c, at 300 K": {"pure": 361, "with_defects": 140}, "at 200 K": {"pure": 898, "with_defects": 232}, "at 400 K": {"pure": 260, "with_defects": 106}, "at 600 K": {"pure": 150, "with_defects": 75.0}, "with boundaries that limit free paths to 20 nm, at 300 K": {"pure": 32.1, "with_defects": 22.1}, "with boundaries that limit free paths to 100 nm, at 300 K": {"pure": 93.8, "with_defects": 41.6}, "with boundaries that limit free paths to 1000 nm, at 300 K": {"pure": 233, "with_defects": 66.7}}, "below_which_half_of_the_heat_is_carried_by_relaxation_times_at_300_K": {"frequency_THz": {"pure": 5.1}, "free_path_nm": {"pure": 700}}, "mean_scattering_rates_of_phonons_at_300_K_per_ns": {"2 THz": {"by_the_defects": 0.71, "by_their_mass_alone": 0.19, "by_their_bonds_alone": 0.41, "in_the_pure_crystal": 1.9}, "3 THz": {"by_the_defects": 6.9, "by_their_mass_alone": 1.1, "by_their_bonds_alone": 2.7, "in_the_pure_crystal": 6.6}, "4 THz": {"by_the_defects": 180, "by_their_mass_alone": 4.7, "by_their_bonds_alone": 15, "in_the_pure_crystal": 6.6}, "6 THz": {"by_the_defects": 220, "by_their_mass_alone": 61, "by_their_bonds_alone": 120, "in_the_pure_crystal": 22}, "8 THz": {"by_the_defects": 150, "by_their_mass_alone": 120, "by_their_bonds_alone": 140, "in_the_pure_crystal": 30}, "12 THz": {"by_the_defects": 150, "by_their_mass_alone": 50, "by_their_bonds_alone": 140, "in_the_pure_crystal": 100}}}, "lowest_resonance": {"frequency_THz": 4.2}, "the_guest's_neighbours": [{"to": "3 Si", "distance_Å": 2.05, "stretching_constant_eV_per_Å2": 16.0}, {"to": "1 C", "distance_Å": 2.25, "stretching_constant_eV_per_Å2": 2.7}, {"to": "2 C", "distance_Å": 2.27, "stretching_constant_eV_per_Å2": 2.4}, {"to": "1 Si", "distance_Å": 2.7, "stretching_constant_eV_per_Å2": -2.9}], "C's_neighbours_in_the_pure_crystal": [{"to": "4 Si", "distance_Å": 1.89, "stretching_constant_eV_per_Å2": 10.1}], "principal_stiffnesses_against_moving_that_atom_alone_eV_per_Å2": {"Fe": [13.5, 28.5, 28.8], "C in the pure crystal": [25.3, 25.3, 25.5]}}, "HSE06": {"mean_conductivity_at_300_K_W_per_m_K": {"pure": 454, "1e17 per cm³": 450, "1e18 per cm³": 425, "1e19 per cm³": 314, "1e20 per cm³": 153, "1e21 per cm³": 55.4}, "defects_per_cm3_that_lower_it_by": {"a tenth": 1.7e+18, "half": 3.3e+19}, "with_1e20_defects_per_cm3": {"fall_at_300_K_percent": 66, "added_thermal_resistivity_at_300_K_m_K_per_kW": 4.3, "conductivity_at_300_K_with_part_of_the_scattering_W_per_m_K": {"the change of mass alone": 238, "the change of the bonds alone": 194}, "other_conductivities_W_per_m_K": {"across c, at 300 K": {"pure": 482, "with_defects": 154}, "along c, at 300 K": {"pure": 396, "with_defects": 151}, "at 200 K": {"pure": 973, "with_defects": 250}, "at 400 K": {"pure": 287, "with_defects": 115}, "at 600 K": {"pure": 165, "with_defects": 80.8}, "with boundaries that limit free paths to 20 nm, at 300 K": {"pure": 33.0, "with_defects": 22.7}, "with boundaries that limit free paths to 100 nm, at 300 K": {"pure": 98.2, "with_defects": 43.2}, "with boundaries that limit free paths to 1000 nm, at 300 K": {"pure": 251, "with_defects": 70.6}}, "below_which_half_of_the_heat_is_carried_by_relaxation_times_at_300_K": {"frequency_THz": {"pure": 5.1}, "free_path_nm": {"pure": 820}}, "mean_scattering_rates_of_phonons_at_300_K_per_ns": {"2 THz": {"by_the_defects": 0.62, "by_their_mass_alone": 0.19, "by_their_bonds_alone": 0.35, "in_the_pure_crystal": 1.8}, "3 THz": {"by_the_defects": 5.4, "by_their_mass_alone": 1.1, "in_the_pure_crystal": 6.0}, "4 THz": {"by_the_defects": 100, "by_their_mass_alone": 4.7, "by_their_bonds_alone": 11, "in_the_pure_crystal": 5.9}, "6 THz": {"by_the_defects": 210, "by_their_mass_alone": 61, "by_their_bonds_alone": 130, "in_the_pure_crystal": 20}, "8 THz": {"by_the_defects": 150, "by_their_mass_alone": 120, "by_their_bonds_alone": 130, "in_the_pure_crystal": 30}, "12 THz": {"by_the_defects": 150, "by_their_mass_alone": 49, "by_their_bonds_alone": 140, "in_the_pure_crystal": 91}}}, "lowest_resonance": {"frequency_THz": 4.4}, "the_guest's_neighbours": [{"to": "3 Si", "distance_Å": 2.04, "stretching_constant_eV_per_Å2": 16.0}, {"to": "1 C"}, {"to": "2 C", "distance_Å": 2.27, "stretching_constant_eV_per_Å2": 2.7}, {"to": "1 Si"}], "C's_neighbours_in_the_pure_crystal": [{"to": "4 Si", "distance_Å": 1.88, "stretching_constant_eV_per_Å2": 10.6}], "principal_stiffnesses_against_moving_that_atom_alone_eV_per_Å2": {"Fe": [13.9, 28.6, 28.7], "C in the pure crystal": [26.1, 26.1, 26.2]}}, "PBEsol": {"mean_conductivity_at_300_K_W_per_m_K": {"pure": 415, "1e17 per cm³": 411, "1e18 per cm³": 387, "1e19 per cm³": 285, "1e20 per cm³": 133, "1e21 per cm³": 47.0}, "defects_per_cm3_that_lower_it_by": {"a tenth": 1.7e+18, "half": 3.1e+19}, "with_1e20_defects_per_cm3": {"fall_at_300_K_percent": 68, "added_thermal_resistivity_at_300_K_m_K_per_kW": 5.1, "conductivity_at_300_K_with_part_of_the_scattering_W_per_m_K": {"the change of mass alone": 220, "the change of the bonds alone": 165}, "other_conductivities_W_per_m_K": {"across c, at 300 K": {"pure": 440, "with_defects": 134}, "along c, at 300 K": {"pure": 363, "with_defects": 132}, "at 200 K": {"pure": 888, "with_defects": 211}, "at 400 K": {"pure": 262, "with_defects": 101}, "at 600 K": {"pure": 151, "with_defects": 72.7}, "with boundaries that limit free paths to 20 nm, at 300 K": {"pure": 31.6, "with_defects": 21.8}, "with boundaries that limit free paths to 100 nm, at 300 K": {"pure": 92.0, "with_defects": 41.2}, "with boundaries that limit free paths to 1000 nm, at 300 K": {"pure": 230, "with_defects": 65.1}}, "below_which_half_of_the_heat_is_carried_by_relaxation_times_at_300_K": {"frequency_THz": {"pure": 4.9}, "free_path_nm": {"pure": 850}}, "mean_scattering_rates_of_phonons_at_300_K_per_ns": {"2 THz": {"by_the_defects": 0.98, "by_their_mass_alone": 0.22, "by_their_bonds_alone": 0.56}, "3 THz": {"by_the_defects": 15, "by_their_mass_alone": 1.4, "by_their_bonds_alone": 4.2, "in_the_pure_crystal": 6.0}, "4 THz": {"by_the_defects": 200, "by_their_mass_alone": 5.9, "by_their_bonds_alone": 31, "in_the_pure_crystal": 5.8}, "6 THz": {"by_the_defects": 200, "by_their_mass_alone": 82, "by_their_bonds_alone": 77, "in_the_pure_crystal": 23}, "8 THz": {"by_the_defects": 150, "by_their_mass_alone": 93, "by_their_bonds_alone": 130, "in_the_pure_crystal": 35}, "12 THz": {"by_the_defects": 150, "by_their_mass_alone": 47, "by_their_bonds_alone": 140, "in_the_pure_crystal": 100}}}, "the_guest's_neighbours": [{"to": "3 Si", "distance_Å": 2.07, "stretching_constant_eV_per_Å2": 14.6}, {"to": "1 C"}, {"to": "2 C", "distance_Å": 2.24}, {"to": "1 Si"}], "C's_neighbours_in_the_pure_crystal": [{"to": "4 Si", "distance_Å": 1.89, "stretching_constant_eV_per_Å2": 10.2}], "principal_stiffnesses_against_moving_that_atom_alone_eV_per_Å2": {"Fe": [12.1, 26.7, 26.9], "C in the pure crystal": [24.3, 24.3, 24.3]}}}, "structure": {"host": {"cell_in_Å": {"r²SCAN": {"a": 3.076, "c": 10.071}, "HSE06": {"a": 3.069, "c": 10.048}, "PBEsol": {"a": 3.079, "c": 10.08}}, "sites_in_r²SCAN": [["Si", "2a", 0.0, 0.0, 0.0], ["Si", "2b", 0.3333, 0.6667, 0.25], ["C", "2a", 0.0, 0.0, 0.1874], ["C", "2b", 0.3333, 0.6667, 0.4381]], "starting_structure": "a calculated one from the Alexandria database"}, "the_guest's_place_in_r²SCAN_as_fractions_of_the_cell": [0.389, 0.194, 0.151], "nearby_atoms_in_r²SCAN_in_Å_from_the_guest_with_x_along_a_and_y_in_the_plane_of_a_and_b": [["Fe", 0.0, 0.0, 0.0], ["Si", -1.01, -0.58, -1.69], ["Si", -0.99, 1.4, 1.12], ["Si", 0.72, -1.56, 1.12], ["C", 0.63, 0.36, -2.13], ["C", 2.18, -0.52, 0.37], ["C", 0.64, 2.15, 0.37], ["Si", -2.21, -1.27, 0.89], ["Si", 2.17, -0.55, -1.53], ["Si", 0.61, 2.16, -1.53], ["Si", 2.18, 1.26, 1.03], ["C", -2.48, 2.21, 0.38], ["C", 0.67, -3.26, 0.38], ["C", -2.5, 0.38, -2.22], ["C", -0.92, -2.35, -2.22]]}, "notes": {"on all the methods": ["These values are for this defect alone, spread at random, with no clusters or precipitates. The higher concentrations may be far more than the crystal can dissolve.", "In r²SCAN the guest has moved 1.1 Å off the site of the C that it replaces, so it isn't a plain substitution, and is more like an interstitial beside a vacancy.", "Spin–orbit coupling is left out.", "In r²SCAN, the added resistivity at 1e20 per cm³ changes by 3.6% without the finest mesh of wavevectors, by relaxation times, and by 1.1% if the second neighbours' own force constants come from the strain alone.", "In the small supercell, one k-point leaves a force of up to 0.21 eV/Å in r²SCAN on the structure that was relaxed with several. So the defect feels its periodic images strongly there, and the other methods' differences from r²SCAN are less sure.", "The pure crystal's own force constants and scattering rates were calculated once beforehand, in 392 core-hours, which the runs below leave out."]}, "run_times": ["r²SCAN relaxation in VASP, 3 runs (72 to 256 atoms): 269 to 3,023 s each on 32 vCPUs (AMD EPYC, Intel Xeon).", "r²SCAN relaxation in VASP (72 atoms): 69 s on 16 vCPUs (Intel Xeon).", "r²SCAN force constants in VASP, 2 runs (72 atoms): 519 to 2,624 s each on 16 vCPUs (AMD EPYC, Intel Xeon).", "the change in the force constants, and the supercell's stability, 4 runs: 1 to 2 s each on 4 vCPUs (AMD EPYC, Intel Xeon).", "r²SCAN force constants in VASP, 6 runs (256 atoms): 2,352 to 4,127 s each on 32 vCPUs (AMD EPYC).", "the T-matrix, and the Boltzmann equation in phono3py, 3 runs: 294 to 397 s each on 16 vCPUs (AMD EPYC, Intel Xeon).", "the scattering's phase shifts, for any resonances, 3 runs: 69 to 78 s each on 16 vCPUs (AMD EPYC).", "HSE06 relaxation in VASP (72 atoms): 911 s on 16 vCPUs (Intel Xeon).", "HSE06 force constants in VASP, 2 runs (72 atoms): 1,395 to 5,204 s each on 16 vCPUs (Intel Xeon).", "PBEsol relaxation in VASP (72 atoms): 145 s on 16 vCPUs (AMD EPYC).", "PBEsol force constants in VASP (72 atoms): 562 s on 16 vCPUs (AMD EPYC)."]}